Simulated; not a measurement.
{"formula": "Ca2FeRuB2", "space_group": "P-4m2", "property": "magnetic ground state among collinear orders", "method": {"name": "r²SCAN+rVV10", "program": "dft", "known_error": "On metals of V to Ni other than oxides and halides in our tests, it told rightly whether a magnet has a net moment or is an antiferromagnet in 82 of 96, made strong magnets' net moments 14% too large on average, and gave moments to 13 of 22 that have no magnetic order. Its competing phases and elements may have used any of our builds. Put on one zero, their energies agreed within 0.13 meV per atom in nine of ten, but about one magnetic run in fifty ended in another state."}, "notes": ["The moments are spins alone, and a site's is that within a sphere whose radius is about 0.4 of its atom's shortest bond.", "Moments that are too large can reverse the polarisation's sign, as they do in iron.", "r²SCAN puts the magnetic metals Cr, Fe and Co too low in energy beside many of their compounds, so one that has been made can seem unstable, most of all where that element is among its competing phases.", "In our tests, without rVV10, r²SCAN made most magnetic metals' net moments too large, a few by over half. A weak moment can be several times too large, and even a large one may not be real."], "caution": "Some of these results are doubtful; see the notes after them.", "structure": {"cell": {"a": 3.715, "c": 8.16}, "sites": [["Ca", "2g", 0, 0.5, 0.3001], ["Fe", "1a", 0, 0, 0], ["Ru", "1b", 0.5, 0.5, 0], ["B", "2g", 0, 0.5, 0.8871]], "relaxed_in": "r²SCAN+rVV10", "starting_structure": "a calculated one, made by putting other elements into a structure from the Materials Project or the Crystallography Open Database and relaxing it with the learned potential PET-OMat"}, "values": {"magnetic_order": "ferromagnetic", "kind_of_order_is_decided_in_this_method": true, "net_moment_μB_per_formula_unit": 1.99, "magnetisation_T": 0.21, "site_moments_μB": {"Fe": 1.98, "Ru": 0.14, "B": -0.08}, "spin_polarisation_at_fermi_level_percent": -51, "list_of_orders": [{"order": "parallel spins", "energy_meV_per_magnetic_atom": 0}, {"order": "spins opposed in none of the Fe–Fe pairs at 3.72 Å and all at 8.15 Å", "energy_meV_per_magnetic_atom": 10.6}, {"order": "spins opposed in 1/4 of the Fe–Fe pairs at 3.72 Å and none at 8.15 Å", "energy_meV_per_magnetic_atom": 51}, {"order": "spins opposed in half of the Fe–Fe pairs at 3.72 Å and all at 8.15 Å", "energy_meV_per_magnetic_atom": 136}, {"order": "spins opposed in all of the Fe–Fe pairs at 3.72 Å and none at 8.15 Å", "energy_meV_per_magnetic_atom": 152}]}, "ground_state": {"method": "r²SCAN+rVV10", "program": "dft", "energy_above_hull_meV_per_atom": 55}, "notes_on_the_results": {"notes": ["By their coarse meshes of k-points, the list's energies can be several meV off.", "The polarisation is averaged over about 0.1 eV, and is negative since it favours the minority spin.", "This is the lowest state found from 12 collinear starts. The list's distances and energies, per Fe, are from rougher runs with fewer k-points, on the structure relaxed from parallel spins. With the two compared states relaxed and with the full k-points, the best other state lies 10.1 meV per Fe higher. The list leaves out further states, from +139 up."]}}